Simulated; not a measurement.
{"property": "core-level binding energies and their shifts (XPS)", "surface": "amorphous InGaZnO₄ with 6.9 OH per nm²", "species": "What this step leaves on the surface.", "step": "Co-reactant's ligand exchange, on amorphous InGaZnO₄ with 6.9 OH per nm²: first AlEt₃ monomer binds at O–H and loses Et as C₂H₆; and in this step H₂O replaces the grafted group's Et with OH, releasing C₂H₆", "equation": "O–AlEt₂* + H₂O → O–AlEt(OH)* + C₂H₆", "notation": "A star marks what is bound to the surface. The atoms before a grafted atom count the surface's hydrogens that its ligands have taken, and it may be bonded to more. Et is ethyl.", "molecules": ["AlEt₃, triethylaluminium", "H₂O, water", "C₂H₆, ethane"], "structure_from": "r²SCAN+rVV10 in our DFT code relaxed it, after a search with a learned potential. In that functional the step's energy is -1.84 eV, where a negative one is downhill. That doesn't show that the step occurs, and the product may have lower forms.", "series": ["Core levels after a step on several surfaces: first AlEt₃ monomer binds at X–H and loses Et as C₂H₆; and in this step H₂O replaces the grafted group's Et with OH, releasing C₂H₆, changing the surface", "Core levels after a step on amorphous InGaZnO₄ with 6.9 OH per nm²: first MEt₃ binds at O–H and loses Et as C₂H₆; and in this step H₂O replaces the grafted group's Et with OH, releasing C₂H₆, changing the central atom M", "Core levels after a step on amorphous InGaZnO₄ with 6.9 OH per nm²: first AlL₃ binds at O–H and loses L as HL; and in this step H₂O replaces the grafted group's L with OH, releasing HL, changing the ligand L"], "slab": "The slab was cut from a glass that the learned potential PET-MAD-S 1.6 quenched from the melt, and that r²SCAN+rVV10 relaxed to zero stress. Its lower part is held, and carries three split water molecules. That potential placed the water, and annealed the slab, and r²SCAN+rVV10 then chose among several forms. Here its cell has 56 O, 12 Zn, 12 In, 12 Ga, 19 H, Al and 2 C in all, on 1.16 nm², which makes 0.86 of the added species per nm². This is one patch of 1.2 nm² of one glass, whose sites differ from each other and from other patches'. The clean face is metastable, as a rearranged form of a slab of 105 atoms lies about 0.4 eV lower in r²SCAN+rVV10.", "definition": "A binding energy is the energy that takes one electron out of that atom's core shell, with the other electrons relaxed and the nuclei held, as in the main line of an X-ray photoelectron spectrum (XPS). It counts from the clean face's vacuum level, with the substrate's own lines held where they are on the clean face, as spectra are aligned in practice. A measured spectrum counts from the sample's Fermi level, and so lies several eV lower, so it's the distances between the lines here, the substrate's included, that compare with one. A shift is this line less the other, so that a positive one is a higher binding energy. Its initial-state part is the change in the depth of the shell's Kohn–Sham level without a hole, and its final-state part is the rest, which is negative where the hole is better screened. Satellites, multiplets and vibrations are left out.", "method": "Plane-wave PAW DFT in VASP 6.6.1, in r²SCAN, HSE06 and PBEsol, all on that one structure, with a cutoff of 450 eV, real-space projectors, Gaussian smearing of 0.05 eV, the Γ point, and the Coulomb kernel cut off across the vacuum. The PAW files are O, Zn, In_d, Ga_d, H, Al_GW and C. Each energy is the difference of two self-consistent total energies, with and without the hole (ΔSCF). The hole is spherical and has no spin, and the rest of the core is frozen. The runs have no spin. The electron leaves the slab. Our own classical correction turns the thin slab, with a hole in every cell, into a thick solid with one hole. It treats the hole as a charge in a layered dielectric (after Komsa and Pasquarello, Phys. Rev. Lett. 110, 095505, 2013), whose permittivity is the slab's own answer to a field in r²SCAN. With a hole the bands' fillings are held, with few or no empty bands, so VASP's warnings of too few bands and of their order are expected. The energy is minimised until a step gains under 3 meV, or for at most 16 steps (twice, if those still gain over 30), in PBEsol from the ground state's orbitals, and then in each other functional from the last one's. That aims at the state which grows out of the ground state, though where the hole pulls an empty level down, electrons can drift into it. Charges are Bader's, from critic2, and count the hole's own. They're only a rough guide to a shift, since a hole makes its atom's basin swell, and the border between two atoms of one element moves easily. So a species' gain of Bader electrons overstates what the hole draws from the slab, most of all where its atom is bonded to the surface. A bond here is a distance within about 0.4 Å of the sum of two covalent radii. For H that is 0.3 Å, so a line's fragment may be named without an H that bridges to the surface.", "scale": "The calculation gives only differences, so each functional is made to match one measured line of each element, which no shift depends on: Al 2p3/2 at 72.7 eV from the Fermi level in aluminium (as given by Preobrajenski et al., 2021), with HSE06 made to match r²SCAN on AlCl3 gas instead; O 1s at 539.9 eV in H2O gas (as given by Ozaki et al., 2016); C 1s at 290.84 eV in CH4 gas (as given by Wang and Chong, 2025); Zn 2p3/2 at 1021.8 eV from the Fermi level in zinc (as given by the X-Ray Data Booklet), with HSE06 made to match r²SCAN on ZnMe2 gas instead; Ga 2p3/2 at 1116.4 eV from the Fermi level in gallium (as given by the X-Ray Data Booklet), with HSE06 made to match r²SCAN on GaMe3 gas instead; In 3d5/2 at 443.9 eV from the Fermi level in indium (as given by the X-Ray Data Booklet), with HSE06 made to match r²SCAN on InMe3 gas instead. ", "known_errors": "Our lab check was on OH, water and small molecules on oxides, half of them on TiO₂. r²SCAN missed 14 measured shifts between two lines of one element in one sample by 0.30 eV on average, or 11% of their mean size (HSE06 by 0.31 eV and PBEsol by 0.29 eV), and by 1.1 at most, and had the right sign in 14 of the 14 of 0.2 eV or more. It missed 4 distances between lines of unlike elements by 0.34 eV on average, or 0.16% (HSE06 by 0.26 eV and PBEsol by 0.53 eV), and by 0.5 at most. That met our own marks. It had no case like this one, with such a species on this sort of substrate, so these values' errors may be larger. The scale of Al, Zn, Ga and In is set in a metallic crystal, and carries over to other materials less well. On such scales r²SCAN's binding energies of gases were off from measurements by -0.1 to +0.1 eV for Sn, -1.2 to -0.3 eV for Ti, -1.1 to -0.3 eV for Cr, +0.3 to +0.4 eV for Fe and +0.2 to +0.9 eV for Co (at most 0.3%), and no other element was tested. A distance between such a line and another element's has that error too, and shifts between like compounds should be surer. On the molecules by which we chose the PAW files, r²SCAN's shifts differed on average from those of all-electron PySCF, whose whole core relaxes, by 0.15 eV for Al (6%; 6 molecules; 0.09 eV in the final-state part alone), 0.03 eV for O (2%; 8 molecules; 0.05 eV in the final-state part alone), 0.05 eV for C (1%; 10 molecules; 0.03 eV in the final-state part alone), 0.14 eV for Zn (6%; 3 molecules; 0.29 eV in the final-state part alone), 0.04 eV for Ga (2%; 4 molecules; 0.29 eV in the final-state part alone) and 0.04 eV for In (2%; 3 molecules; 0.08 eV in the final-state part alone). In tests on a few insulators and semiconductors, a line moved by 0.03 eV on average and 0.16 at most with the holes twice as far apart, at the same coverage (21 holes, in PBEsol); by 0.03 eV on average and 0.10 at most with a thicker slab (9 holes, in PBEsol); by 0.01 eV on average and 0.08 at most with a finer k-mesh (15 holes, in PBEsol); by 0.03 eV on average and 0.13 at most with a cutoff of 600 eV and exact projectors (9 holes, in r²SCAN). Between our thin slabs of one compound, the distance of the substrate's own lines from each other varies by up to about 0.4 eV (0.7 in SrTiO₃). No shift of a surface species from a free molecule was checked against measurements, and such a one also has the error of the face's vacuum level. The lines are for this coverage, and include the field of the species in the other cells. In three PBEsol tests outside metals, a quarter of the coverage moved a line by 0.14 to 0.37 eV, or 14 to 27% of the species' change to the vacuum level. A line also depends on its structure: bonds 0.02 Å shorter moved one molecule's Hf 4f by 0.22 eV.", "substrate": {"about": "Its own lines are of a hole on one atom near the clean slab's middle, which is only 5 Å under its outermost atoms, moved by their initial-state shifts to the mean of that element's atoms there.", "binding_energy_eV": {"In 3d5/2": {"r²SCAN": 448.97, "HSE06": 449.05, "PBEsol": 448.82}, "Ga 2p3/2": {"r²SCAN": 1121.72, "HSE06": 1121.84, "PBEsol": 1121.49}, "Zn 2p3/2": {"r²SCAN": 1025.85, "HSE06": 1025.97, "PBEsol": 1025.75}, "O 1s": {"r²SCAN": 534.55, "HSE06": 534.54, "PBEsol": 534.64}}, "standard_deviation_of_those_atoms'_levels_in_r²SCAN_eV": {"In": 0.35, "Ga": 0.36, "Zn": 0.21, "O": 0.43}, "electronic_permittivity_in_the_slab's_middle_in_r²SCAN": 4.0, "change_of_the_vacuum_level_from_the_clean_face's_in_r²SCAN_eV": 0.48}, "lines": [{"line": "Al 2p3/2", "atom": "Al1", "which_is": "Al in C2H6AlO, bonded to O and C, and to 2 O of the surface", "atoms_like_it_with_itself": 1, "bond_lengths_ang": {"O": [1.74], "C": [1.96], "surface O": [1.81, 1.83]}, "height_over_the_clean_face's_outermost_heavy_atom_ang": 0.3, "binding_energy_eV": {"r²SCAN": 77.81, "HSE06": 77.78, "PBEsol": 77.68}, "shifts": [{"from": "free AlEt3's Al bonded to 3 C", "eV": {"r²SCAN": -1.09, "HSE06": -1.1, "PBEsol": -1.2}, "initial-state_part_in_r²SCAN_eV": -0.36, "final-state_part_in_r²SCAN_eV": -0.73}], "in_r²SCAN": {"bader_charge_without_and_with_the_hole_e": [2.41, 2.73], "species'_gain_of_bader_electrons_with_the_hole": 0.27, "correction_for_the_hole's_images_already_included_eV": 2.96}}, {"line": "O 1s", "atom": "O2", "which_is": "O in C2H6AlO, bonded to H and Al", "atoms_like_it_with_itself": 1, "bond_lengths_ang": {"H": [0.96], "Al": [1.74]}, "hydrogen_bonds": ["accepted from O, 1.78 Å from the H"], "height_over_the_clean_face's_outermost_heavy_atom_ang": -0.1, "binding_energy_eV": {"r²SCAN": 535.66, "HSE06": 535.63, "PBEsol": 535.64}, "shifts": [{"from": "the substrate's own line", "eV": {"r²SCAN": 1.11, "HSE06": 1.1, "PBEsol": 1.0}, "initial-state_part_in_r²SCAN_eV": -0.71, "final-state_part_in_r²SCAN_eV": 1.82}, {"from": "free H2O's O bonded to 2 H", "eV": {"r²SCAN": -4.24, "HSE06": -4.27, "PBEsol": -4.26}, "initial-state_part_in_r²SCAN_eV": -1.55, "final-state_part_in_r²SCAN_eV": -2.69}], "in_r²SCAN": {"bader_charge_without_and_with_the_hole_e": [-1.46, -0.87], "species'_gain_of_bader_electrons_with_the_hole": 0.15, "correction_for_the_hole's_images_already_included_eV": 2.86}}, {"line": "C 1s", "atom": "C3", "which_is": "C in C2H6AlO, bonded to 2 H, C and Al", "atoms_like_it_with_itself": 1, "bond_lengths_ang": {"H": [1.1, 1.1], "C": [1.54], "Al": [1.96]}, "height_over_the_clean_face's_outermost_heavy_atom_ang": 1.8, "binding_energy_eV": {"r²SCAN": 287.82, "HSE06": 287.89, "PBEsol": 287.96}, "shifts": [{"from": "free AlEt3's C bonded to 2 H, C and Al", "eV": {"r²SCAN": -1.54, "HSE06": -1.51, "PBEsol": -1.52}, "initial-state_part_in_r²SCAN_eV": -0.82, "final-state_part_in_r²SCAN_eV": -0.72}], "in_r²SCAN": {"bader_charge_without_and_with_the_hole_e": [-0.62, -1.29], "species'_gain_of_bader_electrons_with_the_hole": 0.11, "correction_for_the_hole's_images_already_included_eV": 3.2}}, {"line": "C 1s", "atom": "C4", "which_is": "C in C2H6AlO, bonded to 3 H and C", "atoms_like_it_with_itself": 1, "bond_lengths_ang": {"H": [1.09, 1.1, 1.1], "C": [1.54]}, "height_over_the_clean_face's_outermost_heavy_atom_ang": 2.0, "binding_energy_eV": {"r²SCAN": 289.14, "HSE06": 289.18, "PBEsol": 289.17}, "shifts": [{"from": "free AlEt3's C bonded to 3 H and C", "eV": {"r²SCAN": -1.2, "HSE06": -1.17, "PBEsol": -1.2}, "initial-state_part_in_r²SCAN_eV": -0.37, "final-state_part_in_r²SCAN_eV": -0.83}], "in_r²SCAN": {"bader_charge_without_and_with_the_hole_e": [0.03, -1.06], "species'_gain_of_bader_electrons_with_the_hole": 0.07, "correction_for_the_hole's_images_already_included_eV": 3.23}}, {"line": "O 1s", "atom": "O5", "which_is": "surface O bonded to H and In, and to Al of the species", "atoms_like_it_with_itself": 1, "bond_lengths_ang": {"H": [0.96], "In": [2.18], "species Al": [1.83]}, "height_over_the_clean_face's_outermost_heavy_atom_ang": 0.3, "binding_energy_eV": {"r²SCAN": 536.95, "HSE06": 536.93, "PBEsol": 536.91}, "shifts": [{"from": "the substrate's own line", "eV": {"r²SCAN": 2.41, "HSE06": 2.4, "PBEsol": 2.27}, "initial-state_part_in_r²SCAN_eV": 0.63, "final-state_part_in_r²SCAN_eV": 1.78}], "in_r²SCAN": {"bader_charge_without_and_with_the_hole_e": [-1.39, -0.84], "correction_for_the_hole's_images_already_included_eV": 2.93}}, {"line": "Zn 2p3/2", "atom": "Zn6", "which_is": "surface Zn bonded to 4 O", "atoms_like_it_with_itself": 1, "bond_lengths_ang": {"O": [1.88, 1.94, 2.01, 2.04]}, "height_over_the_clean_face's_outermost_heavy_atom_ang": -2.5, "binding_energy_eV": {"r²SCAN": 1025.98, "HSE06": 1026.12, "PBEsol": 1025.91}, "shifts": [{"from": "the substrate's own line", "eV": {"r²SCAN": 0.13, "HSE06": 0.15, "PBEsol": 0.16}, "initial-state_part_in_r²SCAN_eV": -0.08, "final-state_part_in_r²SCAN_eV": 0.21}], "in_r²SCAN": {"bader_charge_without_and_with_the_hole_e": [1.31, 1.91], "correction_for_the_hole's_images_already_included_eV": 2.58}}, {"line": "O 1s", "atom": "O7", "which_is": "surface O bonded to Ga and In, and to Al of the species", "atoms_like_it_with_itself": 1, "bond_lengths_ang": {"Ga": [1.82], "In": [2.12], "species Al": [1.81]}, "height_over_the_clean_face's_outermost_heavy_atom_ang": -1.2, "binding_energy_eV": {"r²SCAN": 535.37, "HSE06": 535.38, "PBEsol": 535.43}, "shifts": [{"from": "the substrate's own line", "eV": {"r²SCAN": 0.82, "HSE06": 0.84, "PBEsol": 0.79}, "initial-state_part_in_r²SCAN_eV": 0.1, "final-state_part_in_r²SCAN_eV": 0.72}], "in_r²SCAN": {"bader_charge_without_and_with_the_hole_e": [-1.4, -0.83], "correction_for_the_hole's_images_already_included_eV": 2.73}}], "agreement_of_the_functionals": {"shifts_whose_sign_they_agree_on": 8, "shifts_whose_sign_they_disagree_on": 0, "their_mean_span": "0.07 eV, or 4% of the shifts' mean size"}, "clean_face's_top_atoms'_binding_energies_in_r²SCAN_eV": ["O bonded to H, Ga and In, 2.7 Å deep: 535.99", "O bonded to H, Ga and In, 0.3 Å deep: 537.20", "Zn bonded to 4 O, 1.8 Å deep: 1026.25", "O bonded to H and Ga, 0.0 Å deep: 536.09", "O bonded to H and Ga, 0.4 Å deep: 536.46", "O bonded to H and 2 Zn, 1.8 Å deep: 536.45", "O bonded to H, In and Zn, 0.5 Å deep: 535.83"], "structure": {"about": "In Å, with z along the outward normal. The atoms with lines are numbered, and the rest of the species and the slab's nearest atoms follow.", "cell_ang": [[10.829, 0.0, 0.0], [0.318, 10.751, 0.0], [0.0, 0.0, 25.0]], "atoms": ["Al1 0.00 0.00 0.00", "O2 1.18 -1.22 -0.36", "C3 0.24 1.19 1.53", "C4 -0.87 2.25 1.66", "O5 -1.66 -0.78 0.01", "Zn6 -2.79 -3.13 -2.83", "O7 -0.45 0.89 -1.51", "H -1.84 1.78 1.86", "H -0.69 2.95 2.48", "H -0.96 2.84 0.75", "H 1.21 1.68 1.43", "H 0.31 0.62 2.47", "H 1.89 -1.02 -0.99", "H -2.15 -1.08 0.77", "H 0.91 -2.96 -0.65", "Ga 0.47 0.82 -3.07", "O -2.85 -1.25 -2.95", "O -1.69 -4.54 -2.08", "O -4.70 -3.71 -2.99", "O -1.63 -3.10 -4.50", "In -2.47 0.29 -1.71", "H -3.30 2.15 0.15", "O 2.31 0.44 -2.85", "H -1.04 -4.30 -1.38", "O 3.06 -2.49 -2.74", "H 2.18 3.65 -0.04", "O 0.89 -3.88 -0.99", "O 2.85 3.03 -0.34", "Zn -0.52 -4.67 -3.65", "H -2.76 -6.01 -2.49", "O -0.02 2.12 -4.24", "O 0.13 -0.81 -3.95", "O -3.59 1.72 -0.66", "Ga -5.17 -3.94 -4.75", "Ga -1.34 -1.31 -5.00", "In 2.22 -1.27 -4.22", "Ga 2.23 -4.05 -2.19"]}, "run_times": ["the ground state of a slab in VASP, in PBEsol and then r²SCAN and then HSE06, with its answer to a field (114 atoms): 1,227 s on 16 vCPUs (Intel Xeon).", "a core hole of a slab in VASP, in PBEsol and then r²SCAN and then HSE06, 7 runs (114 atoms): 929 to 1,600 s each on 16 vCPUs (AMD EPYC, Intel Xeon)."]}